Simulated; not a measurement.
{"formula": "Pd4AgSn", "space_group": "C2/m", "property": "Mössbauer parameters", "of": {"nucleus": "119Sn"}, "method": {"name": "r²SCAN", "program": "dft", "known_error": "In our tests its isomer shifts missed 27 measured ones by 0.12 mm/s on average, and its splittings were typically a quarter off, and too large for tin(II)."}, "notes": ["The parameters are for atoms at rest. Velocities are for the γ ray of 23.87 keV. The splitting has the sign of eQVzz, for the excited level's tabulated quadrupole moment Q of −132 mb (Stone, IAEA, INDC(NDS)-0833, 2021).", "The isomer shift is against CaSnO₃ or SnO₂, from the density at the nucleus by a straight line that is fitted to the measured shifts of 27 sites. How well it ranks similar crystals hasn't been tested.", "Spin–orbit coupling is left out, which can move the gradients at and beside Sn. In our tests it moved some heavy elements' by next to nothing, and Bi's in Bi₂Se₃ by over half."], "values": {"sites": {"Sn": {"isomer_shift_mm_per_s": 1.53, "quadrupole_splitting_mm_per_s": -0.43, "Vzz_1e21_V_per_m2": 5.24, "asymmetry": 0.09, "Vzz_axis": "along c (towards a neighbouring Ag)"}}}, "structure": {"cell": {"a": 8.971, "b": 3.889, "c": 5.812, "beta": 108.41}, "sites": [["Pd", "4i", 0.3333, 0, 0.1693], ["Pd", "4i", 0.3366, 0, 0.6656], ["Ag", "2a", 0, 0, 0], ["Sn", "2c", 0, 0, 0.5]], "relaxed_in": "r²SCAN", "starting_structure": "a calculated one from the Alexandria database"}, "ground_state": {"method": "r²SCAN", "program": "dft", "energy_above_hull_meV_per_atom": 54, "magnetic_order": "none"}, "notes_on_the_results": {"notes": ["By Löwdin's projections, Sn's valence shell holds 1.37 s and 2.63 p electrons, of which the p orbital along the axis of Vzz holds 0.87 electrons, and the two across it 0.88 each on average. These counts move charge from anions to cations, so they compare only between sites with like neighbours, and to about 0.03 electron. In our tests an imbalance of under 0.2 electron followed the gradient poorly. In a few test crystals an s electron was worth about +3.6 mm/s of shift, and a p electron −0.4."]}, "run_times": {"this_property": ["r²SCAN single point with electric field gradients, 2 runs (6 atoms): 16 s (1,944 k-points) and 32 s (4,500 k-points) on 16 vCPUs (AMD EPYC).", "r²SCAN single point (6 atoms, 972 k-points): 46 s on 4 vCPUs (AMD EPYC).", "Together these used 16 vCPU-minutes."]}}